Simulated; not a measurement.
{"formula": "CsC4O3N2H4I", "space_group": "P-1", "property": "elastic stiffness", "method": {"name": "r²SCAN, from the stresses under strains of about 1% with the atoms relaxed, at 0 K", "program": "dft", "known_error": "In our tests of r²SCAN on semiconductors and insulators without moments, the bulk modulus was typically 6% from the measured one (167 crystals), and the shear modulus 4%, mostly too high (57)."}, "notes": ["The constants are the independent ones, in Voigt's notation, with x along a and y in the plane of a and b.", "The first three moduli are a polycrystal's, as Hill's means of Reuss's and Voigt's bounds, and they give the sound speeds and the Debye temperature. The hydrostatic bulk modulus is a single crystal's, in the limit of zero pressure. The minimum conductivity is Cahill's estimate of what vibrations alone would carry in the same solid fully disordered, at high temperature, and isn't the crystal's.", "Cahill's estimate counts every atom, as if the stiff vibrations within a molecule carried heat like the rest, so it may be far too high.", "An elastically stable crystal can still have unstable vibrations.", "The values leave out spin–orbit coupling.", "The remaining notes are on the crystal's structure and ground state.", "The gap in r²SCAN is typically 20 to 30% too narrow, by our tests.", "With spin–orbit coupling a gap in r²SCAN is usually too narrow, so it needn't be nearer the real one than the gap without."], "values": {"bulk_modulus_GPa": 12.0, "shear_modulus_GPa": 5.8, "young_modulus_GPa": 15.1, "poisson_ratio": 0.29, "elastically_stable": true, "elastic_constants_GPa": {"C11": 15.6, "C12": 7.0, "C13": 5.5, "C22": 24.2, "C23": 11.3, "C33": 30.7, "C44": 10.5, "C55": 3.0, "C66": 4.2, "C14": -0.1, "C15": -0.8, "C16": 1.2, "C24": 1.0, "C25": 0.2, "C26": 3.1, "C34": 1.1, "C35": 0.7, "C36": 1.6, "C45": 0.3, "C46": 1.1, "C56": 0.1}, "density_g_per_cm3": 2.71, "hydrostatic_bulk_modulus_GPa": 11.0, "bulk_modulus_bounds_GPa": [11.0, 13.1], "shear_modulus_bounds_GPa": [5.0, 6.7], "universal_anisotropy_index": 1.8, "bulk_over_shear_modulus": 2.06, "young_moduli_along_x_y_z_GPa": [13.1, 17.1, 24.8], "linear_compressibilities_along_x_y_z_per_TPa": [51.1, 23.7, 16.5], "longitudinal_sound_speed_km_per_s": 2.7, "transverse_sound_speed_km_per_s": 1.47, "mean_sound_speed_km_per_s": 1.64, "debye_temperature_K": 194, "minimum_lattice_thermal_conductivity_W_per_m_K": 0.5}, "structure": {"cell": {"a": 7.363, "b": 7.589, "c": 9.414, "alpha": 110.54, "beta": 101.26, "gamma": 95.92}, "sites": [["Cs", "2i", 0.1745, 0.4053, 0.289], ["C", "2i", 0.2413, 0.9198, 0.6582], ["C", "2i", 0.33, 1.0003, 0.8307], ["C", "2i", 0.359, 0.2279, 0.6487], ["C", "2i", 0.3866, 0.2132, 0.9063], ["O", "2i", 0.1521, 0.7568, 0.5882], ["O", "2i", 0.393, 0.3219, 0.5721], ["O", "2i", 0.4291, 0.2981, 0.0491], ["N", "2i", 0.2764, 0.037, 0.5801], ["N", "2i", 0.3973, 0.3097, 0.8097], ["H", "2i", 0.2411, 0.9489, 0.8935], ["H", "2i", 0.233, 0.9807, 0.4596], ["H", "2i", 0.4538, 0.454, 0.8598], ["H", "2i", 0.4603, 0.9427, 0.8461], ["I", "2i", 0.1328, 0.8417, 0.1605]], "relaxed_in": "r²SCAN", "starting_structure": "a measured one from the Crystallography Open Database"}, "ground_state": {"method": "r²SCAN", "program": "dft", "energy_above_hull_meV_per_atom": 79, "magnetic_order": "none"}, "run_times": {"this_property": ["r²SCAN relaxation in a fixed cell for the elastic constants, 13 runs (30 atoms, 45 k-points): from 22 s (5 steps) to 38 s (7 steps) on 16 vCPUs (AMD EPYC), summing to 7.0 min."]}}